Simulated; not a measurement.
{"formula": "Cu2GaAlSe4", "space_group": "I-42m", "property": "elastic stiffness", "method": {"name": "r²SCAN, from the stresses under strains of about 1% with the atoms relaxed, at 0 K", "program": "dft", "known_error": "In our tests of r²SCAN on semiconductors and insulators without moments, the bulk modulus was typically 6% from the measured one (167 crystals), and the shear modulus 4%, mostly too high (57)."}, "notes": ["The constants are the independent ones, in Voigt's notation, with x along a and y in the plane of a and b.", "The first three moduli are a polycrystal's, as Hill's means of Reuss's and Voigt's bounds, and they give the sound speeds and the Debye temperature. The hydrostatic bulk modulus is a single crystal's, in the limit of zero pressure. The minimum conductivity is Cahill's estimate of what vibrations alone would carry in the same solid fully disordered, at high temperature, and isn't the crystal's.", "An elastically stable crystal can still have unstable vibrations.", "The remaining notes are on the crystal's structure and ground state.", "r²SCAN puts Cu's and Ag's filled d levels too high, so such a compound's gap is typically 0.6 to 1.1 eV too narrow, and can close."], "structure": {"cell": {"a": 5.542, "c": 11.294}, "sites": [["Cu", "4d", 0, 0.5, 0.25], ["Ga", "2a", 0, 0, 0], ["Al", "2b", 0, 0, 0.5], ["Se", "8i", 0.2481, 0.2481, 0.3728]], "relaxed_in": "r²SCAN", "starting_structure": "a calculated one from the Alexandria database"}, "values": {"bulk_modulus_GPa": 71.6, "shear_modulus_GPa": 31.3, "young_modulus_GPa": 81.9, "poisson_ratio": 0.31, "elastically_stable": true, "elastic_constants_GPa": {"C11": 97.6, "C12": 60.6, "C13": 57.7, "C33": 97.5, "C44": 42.2, "C66": 44.7}, "density_g_per_cm3": 5.17, "hydrostatic_bulk_modulus_GPa": 71.6, "bulk_modulus_bounds_GPa": [71.6, 71.6], "shear_modulus_bounds_GPa": [28.9, 33.6], "universal_anisotropy_index": 0.81, "bulk_over_shear_modulus": 2.29, "young_moduli_along_x_y_z_GPa": [52.4, 52.4, 55.4], "linear_compressibilities_along_x_y_z_per_TPa": [4.54, 4.54, 4.88], "longitudinal_sound_speed_km_per_s": 4.68, "transverse_sound_speed_km_per_s": 2.46, "mean_sound_speed_km_per_s": 2.75, "debye_temperature_K": 294, "minimum_lattice_thermal_conductivity_W_per_m_K": 0.69}, "ground_state": {"method": "r²SCAN", "program": "dft", "energy_above_hull_meV_per_atom": 13, "magnetic_order": "none"}, "notes_on_the_results": {"notes": ["The remaining notes are on the crystal's structure and ground state.", "Another structure of this formula, one from the Materials Project in space group I-4, lies 12 meV per atom below the crystal."]}, "run_times": {"this_property": ["r²SCAN relaxation in a fixed cell for the elastic constants, 4 runs (8 atoms, 288 k-points, 4 steps): 24 to 33 s each on 16 vCPUs (AMD EPYC), summing to 1.9 min."]}}